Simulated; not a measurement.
{"formula": "Nb6MoRh", "space_group": "Pm-3", "property": "electric field gradients and quadrupole couplings", "method": {"name": "r²SCAN", "program": "dft", "known_error": "In our tests on 74 crystals, 83 quadrupole couplings of various elements lay typically 10% from the measured ones, and within 25% four times in five, though small ones can be far off."}, "notes": ["The gradients are for atoms at rest. Vzz is the tensor's principal value of largest size. A coupling is the size of eQVzz/h, for the isotope's tabulated quadrupole moment Q (Stone, IAEA, INDC(NDS)-0833, 2021)."], "structure": {"cell": {"a": 5.179}, "sites": [["Nb", "6f", 0.2496, 0, 0.5], ["Mo", "1a", 0, 0, 0], ["Rh", "1b", 0.5, 0.5, 0.5]], "relaxed_in": "r²SCAN", "starting_structure": "a calculated one from the Alexandria database"}, "values": {"sites": {"Nb": {"Vzz_1e21_V_per_m2": 12.0, "asymmetry": 0.13, "Vzz_axis": "along ⟨100⟩ (towards a neighbouring Nb)", "isotope": "93Nb", "quadrupole_coupling_size_MHz": 92.5, "highest_NQR_line_MHz": 15.4}, "Mo": {"Vzz_1e21_V_per_m2": 0.0}, "Rh": {"Vzz_1e21_V_per_m2": 0.0}}}, "ground_state": {"method": "r²SCAN", "program": "dft", "energy_above_hull_meV_per_atom": 57, "magnetic_order": "none"}, "notes_on_the_results": {"notes": ["Among the atoms of Nb, Vzz lies along 3 different directions.", "By Löwdin's projections, Nb's d orbitals hold 4.29 electrons, and dxy + dx²−y² − (dxz + dyz)/2 − dz² is −0.30, with z along the axis of Vzz. These counts move charge from anions to cations, so they compare only between sites with like neighbours, and to about 0.03 electron. A positive imbalance makes Vzz more positive, but uneven p orbitals, which aren't counted, often outweigh it."]}, "run_times": {"this_property": ["r²SCAN single point with electric field gradients (8 atoms, 2,662 k-points): 7 s on 16 vCPUs (Intel Xeon).", "r²SCAN single point with electric field gradients (8 atoms, 1,372 k-points): 21 s on 4 vCPUs (Intel Xeon).", "r²SCAN single point (8 atoms, 686 k-points): 17 s on 4 vCPUs (Intel Xeon).", "Together these used 4.4 vCPU-minutes."]}}